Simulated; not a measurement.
{"formula": "LaPtSbO6", "space_group": "P312", "property": "spin–orbit splittings at the band edges", "method": {"name": "r²SCAN with spin–orbit coupling", "program": "dft", "known_error": "In our tests on 11 semiconductors with no atom heavier than tellurium, r²SCAN's split-off energies were typically 5% under the measured ones (in Carrier and Wei, arXiv:cond-mat/0403409), while its gaps are usually too narrow, and its spin splittings have had only one test against measurement (Sakano et al., arXiv:1205.3005)."}, "notes": ["The bands, and so the gap, were made self-consistent with spin–orbit coupling, with no atom moved.", "The ground state's gap with the coupling is from another run, whose band edges were sought in another way.", "Coordinates of k are in the reciprocal axes of the conventional cell.", "The remaining notes are on the crystal's structure and ground state.", "In our tests on compounds of Rh, Ir, Pd, Pt or Au with oxygen or a halogen, the gap in r²SCAN was typically 30 to 50% narrower than HSE06's, which may itself be too wide."], "values": {"r²SCAN_gap_without_the_coupling_eV": 2.82, "r²SCAN_gap_with_the_coupling_eV": 2.69, "valence_top_at": "H", "conduction_bottom_at": "near k = (0.67, −0.33, 0.04)", "valence_spin_splitting_meV": 120, "conduction_spin_splitting_meV": 130}, "structure": {"cell": {"a": 5.274, "c": 5.214}, "sites": [["La", "1a", 0, 0, 0], ["Pt", "1d", "1/3", "2/3", 0.5], ["Sb", "1f", "2/3", "1/3", 0.5], ["O", "6l", 0.3657, 0.0026, 0.2899]], "relaxed_in": "r²SCAN", "starting_structure": "a calculated one, made by putting other elements into a structure from the Materials Project or the Crystallography Open Database and relaxing it with the learned potential PET-OMat"}, "ground_state": {"method": "r²SCAN", "program": "dft", "energy_above_hull_meV_per_atom": 0, "magnetic_order": "none"}, "notes_on_the_results": {"notes": ["Without the coupling, neither edge is a threefold level that lies clear of the other bands, so no split-off energy is given.", "Spins at the valence edge: the band's two branches lie 117 meV apart. The edge is a valley away from the k-points at which time reversal makes them meet, so it has no linear coefficient. Of such points the band comes nearest to the edge at L, 43 meV lower, near which its branches part by 2αk, with α of 0.21 eV Å roughly along [0 1 0] and 0.06 across it.", "Spins at the conduction edge: the band's two branches lie 127 meV apart, with their spins along [0 0 1]. The edge is a valley away from the k-points at which time reversal makes them meet, so it has no linear coefficient. Of such points the band comes nearest to the edge at L, 134 meV higher, near which its branches part by 2αk, with α of 0.20 eV Å along [0 3 2] and next to nothing across it."]}, "run_times": {"this_property": ["r²SCAN+SOC single point with band energies (9 atoms, 81 k-points, with a search for the band edges over many further k-points): 15 s on 16 vCPUs (AMD EPYC)."]}}